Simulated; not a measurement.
{"formula": "Rb2K2PuO6", "space_group": "C2/m", "property": "refractive index and optical absorption", "method": {"name": "r²SCAN with spin–orbit coupling, by independent particles, with the shift that would give HSE06's gap without the coupling, and without excitons, local fields or phonons", "program": "dft", "known_error": "In our tests it missed 15 measured gaps of compounds of Tl, Pb or Bi by 0.4 eV on average, mostly too low, and eight refractive indices were 4% too high."}, "notes": ["Each transition is smeared by 0.1 eV, which limits how well an onset is placed.", "The remaining notes are on the crystal's structure and ground state.", "The ground state's two gaps alone don't show whether spin–orbit coupling has inverted the bands.", "Where empty 5f levels set the gap, that in r²SCAN can be far narrower than a hybrid functional's, and we haven't tested it against measurement.", "With spin–orbit coupling a gap in r²SCAN is usually too narrow, unless the bands are inverted, so it needn't be nearer the real one than the gap without."], "caution": "Some of these results are doubtful; see the notes after them.", "values": {"refractive_index_at_long_wavelengths": 1.82, "electronic_permittivity": 3.3, "refractive_index_at_589_nm": 1.9, "refractive_index_at_589_nm_by_polarisation": {"at 22° from a": 1.88, "at 43° from c": 1.89, "along b": 1.94}, "birefringence_at_long_wavelengths": 0.035, "birefringence_at_589_nm": 0.058, "abbe_number": null, "onset_of_direct_absorption_at_1_per_μm_eV": 2.36, "onset_above_band_gap_eV": 0.04, "onset_of_direct_absorption_at_10_per_μm_eV": 4.12, "direct_absorption_at_589_nm_per_μm": 0, "efficiency_of_an_ideal_solar_cell_0.5_μm_thick_by_direct_absorption_percent": 10.2}, "structure": {"cell": {"a": 6.743, "b": 10.646, "c": 6.637, "beta": 111.15}, "sites": [["Rb", "4g", 0, 0.1876, 0], ["K", "4h", 0, 0.3458, 0.5], ["Pu", "2c", 0, 0, 0.5], ["O", "4i", 0.1709, 0, 0.3135], ["O", "8j", 0.1832, 0.1325, 0.6801]], "relaxed_in": "r²SCAN", "starting_structure": "a calculated one from the Alexandria database"}, "ground_state": {"method": "r²SCAN", "program": "dft", "energy_above_hull_meV_per_atom": 103, "magnetic_order": "none"}, "notes_on_the_results": {"notes": ["Every transition is moved up by 1.85 eV, which without the coupling would make the least direct gap 2.66 eV, as in HSE06. The coupling narrows r²SCAN's least direct gap by 0.33 eV, to 0.48 eV, which the shift makes 2.33 eV. It narrows r²SCAN's band gap by 0.34 eV, and the same change turns the 2.66 eV in HSE06 into 2.32 eV.", "Some polarisation reaches 1 per μm at 2.33 eV, and at 2.81 eV all of them do, a spread of 0.48 eV. The first polarisation lies along b and the last at 27° from c, 90° apart. In between, the strongest absorption falls back to 0.43 per μm, at 2.64 eV.", "Up to 9 eV, the mean ε₂, smoothed by 0.1 eV, has 7 peaks, of which the lowest in energy and the most prominent are 0.79 at 2.9 eV, 6.0 at 4.4 eV, 5.7 at 7.5 eV and 6.8 at 8.8 eV.", "The mean index rises by 0.0485 from 656 to 486 nm, for an Abbe number of 18.6, which doesn't count, since the crystal absorbs at or near those wavelengths.", "Sunlight (AM1.5G) offers 8.6 mA/cm² above the band gap of 2.32 eV, of which a film 500 nm thick on a mirror, with no reflection at its front, absorbs 5.5. With only the radiative loss of a perfect absorber with that gap, a film's efficiency would be 10.2%. That is as uncertain as the absorption near the edge.", "Without the coupling, by the same functional and shift, absorption would reach 1 per μm at 3.79 eV, which is 1.13 eV above its band gap of 2.66 eV; the index at 589 nm would be 1.89; a film's efficiency would be 1.9%.", "The shift exceeds the unshifted direct gap with the coupling, so the strength of the absorption near the edge is uncertain. r²SCAN misplaces the f levels of Pu, so the transitions from or to them are unreliable.", "HSE06's own gap with the coupling is 2.19 eV, where this spectrum takes 2.32."]}, "run_times": {"this_property": ["r²SCAN single point (11 atoms, 45 k-points): 13 s on 4 vCPUs (Intel Xeon).", "HSE06 single point with band energies (11 atoms, 64 k-points, bands at 2 k-points): 97 s on 16 vCPUs (Intel Xeon).", "r²SCAN+SOC single point with band energies (11 atoms, 64 k-points, with a search for the band edges over many further k-points): 2.3 min on 16 vCPUs (Intel Xeon).", "r²SCAN+SOC ground state and band symmetries (11 atoms, 4×4×4 k-mesh): 39 s on 16 vCPUs (Intel Xeon).", "r²SCAN+SOC single point with independent-particle optics (11 atoms, 240 k-points, 1,920-point k-mesh for the optics, 112 empty bands): 48 min on 16 vCPUs (Intel Xeon).", "r²SCAN single point with independent-particle optics (11 atoms, 240 k-points, 1,920-point k-mesh for the optics, 56 empty bands): 3.2 min on 16 vCPUs (Intel Xeon).", "r²SCAN single point with independent-particle optics (11 atoms, 160 k-points, 56 empty bands, k·p interpolation between the k-points): 12 min on 4 vCPUs (Intel Xeon).", "Together these used 16 vCPU-hours."]}}